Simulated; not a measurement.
{"title": "Surface group's replacement, on hydroxylated wurtzite ZnO(0001), with 5.6 bridging OH per nm²: CF₃COOH replaces a surface OH with O₂CCF₃, releasing H₂O", "sort": "surface group's replacement", "process": "Steps of this sort occur in a surface's treatment before or during atomic layer deposition. These molecules and this surface are one of many combinations that were calculated for comparison, and need not be a working process.", "equation": "OH* + CF₃COOH → O₂CCF₃* + H₂O", "notation": "A star marks what is bound to the surface.", "surface": "hydroxylated wurtzite ZnO(0001), with 5.6 bridging OH per nm²", "molecules": ["CF₃COOH, trifluoroacetic acid", "H₂O, water"], "series": [{"series": "on several surfaces: CF₃COOH replaces a surface OH with O₂CCF₃, releasing H₂O", "what_changes": "the surface", "here": "hydroxylated wurtzite ZnO(0001), with 5.6 bridging OH per nm²"}, {"series": "on hydroxylated wurtzite ZnO(0001), with 5.6 bridging OH per nm²: HY replaces a surface OH with Y, releasing H₂O", "what_changes": "the molecule HY", "here": "CF₃COOH"}], "method": {"slab": "The slab was cut from the bulk crystal, with 4 bilayers, of which the lowest 2 are held. It has one OH for every two top Zn, at places that were sought with the learned potential PET-MAD and ranked in r²SCAN+rVV10. Its back has H on half of the O, which fills its bands. The cell has r²SCAN+rVV10's own lattice constants. The slab is undoped, so the field of the crystal's spontaneous polarisation isn't screened by carriers. For this record DFT relaxed all but the 54 held atoms of the slab's 114 (Zn₄₈H₁₂O₅₄), in a periodic cell of 11.17 by 11.17 Å at 120° (1.08 nm²) that is 30 Å high.", "dft": "Plane-wave PAW DFT in our DFT code, with a cutoff of 570 eV (around which the plane waves fade out), the Γ point alone, Gaussian smearing of 0.01 eV and a dipole correction. Each gas is one molecule in a box, at the same cutoff. Structures were converged on r²SCAN+rVV10's own forces, to 0.03 eV/Å unless a doubt says otherwise, by our optimiser, in which a learned potential only chooses the next point. Each energy is then a single point with a search for lower electronic states, magnetic ones included. The values in HSE06-D3(BJ), rev-vdW-DF2, RPBE and ωB97M-V are such single points on r²SCAN+rVV10's structures, and not those methods' own minima or saddles. RPBE has no dispersion term, so can put a state that dispersion binds, as it does a large adsorbed molecule, far too high.", "search": "Paths were searched with the potential PET-MAD (PET-MAD-S 1.6, learned from r²SCAN without spin), with D3(BJ) added. From 6 choices of reacting atoms it relaxed 224 poses with the bonds half made, tried to climb from 40 of them to saddles, and drove the bonds from 20 other starts, and found 18 paths, repeats included. The choices were of these sorts: in place of an OH bonded to three Zn, with the molecule's hydrogen going straight to the OH; in place of an OH bonded to three Zn, with the acid's other oxygen binding. A second learned potential made 166 further searches for saddles and relaxed 200 poses of the adsorbed gas. One of the lowest paths was then tried in DFT. A lower path, or another reaction altogether, may exist. Any barrier between the gas and the path's start wasn't searched for in DFT.", "zero_point_terms": "They are harmonic, from the vibrations of 19 atoms at and around the reacting bonds, with all the others held. Each is for r²SCAN+rVV10's own states, and needn't suit a method whose value is between others. None is given for a value whose free molecule isn't wholly among those atoms."}, "known_errors": ["This sort of step hasn't been checked against measurements. Where 17 of our saddles' energies from the gas were set against experiments, mostly for small molecules on silicon and metals, r²SCAN+rVV10 was off by 0.38 eV on average (70% of their mean size), and too low in 16. On the same structures the error was 0.30 eV (55%) in rev-vdW-DF2, 0.28 eV (51%) in RPBE.", "In 97 random steps of this kind, searched with one potential, a second search with twice the tries found a path more than 0.1 eV lower, or one with no barrier, in 16, where barriers averaged 0.9 eV. Three slower ones hadn't ended, and neither search can find a mechanism that wasn't among its routes.", "On our structures, mostly of non-metals, VASP's single points repeated 133 of r²SCAN+rVV10's barriers to 0.008 eV on average (1% of their mean size), and 159 reaction energies to 0.012 eV (1%). A finer k-mesh moved such values by under 0.01 eV on average (under 1%), and by 0.17 eV at most.", "Energies are electronic ones, extrapolated to no smearing, with no zero-point, thermal or entropy terms and no spin–orbit coupling. They hold for this slab and coverage, and the slab's size wasn't varied for this case."], "doubts": ["Some of these results are doubtful; see the notes after them."], "reacting_bonds": {"site_and_mechanism": "in place of an OH bonded to three Zn, with the acid's other oxygen binding", "bonds_to_form": ["H122–O106", "Zn92–O117"], "bonds_to_break": ["O115–H122"], "bonds_free_to_break_or_stay": ["Zn92–O106", "Zn94–O106", "Zn102–O106"]}, "outcome": "No barrier was found along this path. DFT followed it downhill to the reacted state. It starts 0.23 eV below the reactants apart, with the gas's nearest atom 2.5 Å from one of the surface's. The path's largest rise is from the path's end to the products apart.", "values": [{"quantity": "barrier from the path's start to its end"}, {"quantity": "largest rise"}, {"quantity": "reaction energy"}, {"quantity": "reaction energy to the lowest product found"}, {"quantity": "reaction energy before anything leaves"}, {"quantity": "desorption energy of what leaves"}], "states": {"about": "All of these are r²SCAN+rVV10's, unless a key names another method. An atom's number is its place in the cell, and a bonded neighbour is any atom within about 1.3 times the sum of the covalent radii, which at a saddle can be a mere contact. Energies count from the surface before the step, with any arriving gas far away. Stiff vibrations are the harmonic ones above 1300 cm⁻¹, of the atoms around the reacting bonds alone. A slab's gap and edges are those of the whole thin slab at its k-points, surface states and underside included, so they aren't the material's own. Where a molecule has no bound empty level, its LUMO is a state of its box. The dipole is the whole cell's, and is positive where its positive end is on top.", "in_order": [{"state": "the surface before the step", "is": "a minimum", "lengths_Å": {"Zn92–O106": 2.2, "Zn94–O106": 2.21, "Zn102–O106": 2.09}, "stiff_vibrations_per_cm": [3829, 3830, 3831], "bonded_neighbours_Å": {"Zn92": "O85 1.98, O83 2.05, O80 2.06, O106 2.20, O103 2.20", "Zn94": "O90 1.98, O80 2.05, O82 2.05, O105 2.20, O106 2.21", "Zn102": "O85 1.94, O90 1.94, O84 1.95, O106 2.09", "O106": "H112 0.96, Zn102 2.09, Zn92 2.20, Zn94 2.21"}, "bader_charges_e": {"Zn92": 1.34, "Zn94": 1.34, "Zn102": 1.29, "O106": -1.25}, "gap_eV": {"r²SCAN+rVV10": 1.57, "HSE06-D3(BJ)": 2.86}, "band_edges_from_the_vacuum_eV": {"r²SCAN+rVV10": {"highest_filled": -4.23, "lowest_empty": -2.67}, "HSE06-D3(BJ)": {"highest_filled": -4.99, "lowest_empty": -2.13}}, "dipole_e_Å": 0.35}, {"state": "the arriving gas", "is": "a molecule of C₂HO₂F₃", "lengths_Å": {"O115–H122": 0.97}, "stiff_vibrations_per_cm": [1364, 1847, 3724], "bonded_neighbours_Å": {"O115": "H122 0.97, C116 1.34", "O117": "C116 1.19", "H122": "O115 0.97"}, "bader_charges_e": {"O115": -1.14, "O117": -1.18, "H122": 0.61}, "homo_lumo_gap_eV": {"r²SCAN+rVV10": 5.75, "HSE06-D3(BJ)": 7.22}}, {"state": "the path's start", "is": "no minimum, but the point from which DFT's free relaxation began, as the potential's search placed it", "energy_eV": -0.23, "lengths_Å": {"H122–O106": 2.88, "Zn92–O117": 4.99, "O115–H122": 0.97, "Zn92–O106": 2.27, "Zn94–O106": 2.22, "Zn102–O106": 2.13}}, {"state": "the path's end", "is": "a minimum", "energy_eV": -2.21, "lengths_Å": {"H122–O106": 0.98, "Zn92–O117": 2.08, "O115–H122": 1.81, "Zn92–O106": 3.59, "Zn94–O106": 3.34, "Zn102–O106": 2.05}, "stiff_vibrations_per_cm": [1389, 1678, 1710, 3016, 3472, 3812, 3824], "bonded_neighbours_Å": {"Zn92": "O85 1.99, O83 2.00, O117 2.08, O80 2.12, O103 2.23", "Zn94": "O90 1.96, O80 1.97, O82 1.99, O105 2.12", "Zn102": "O84 1.93, O85 1.93, O90 1.95, O106 2.05", "O106": "H122 0.98, H112 1.00, Zn102 2.05", "O115": "C116 1.23", "O117": "C116 1.26, Zn92 2.08", "H122": "O106 0.98"}, "bader_charges_e": {"Zn92": 1.35, "Zn94": 1.3, "Zn102": 1.3, "O106": -1.27, "O115": -1.25, "O117": -1.26, "H122": 0.64}, "gap_eV": {"r²SCAN+rVV10": 1.63, "HSE06-D3(BJ)": 2.95}, "dipole_e_Å": -0.46, "other_bonds_since_the_reactants": "Zn91–O105 parted"}, {"state": "the surface after the step", "is": "a minimum", "lengths_Å": {"Zn92–O117": 2.08}, "stiff_vibrations_per_cm": [1397, 1679, 3837, 3840], "bonded_neighbours_Å": {"Zn92": "O85 2.00, O83 2.00, O80 2.07, O117 2.08, O103 2.27", "Zn94": "O82 2.00, O90 2.00, O80 2.07, O115 2.08, O105 2.27", "Zn102": "O84 1.88, O90 1.89, O85 1.89", "O115": "C116 1.25, Zn94 2.08", "O117": "C116 1.25, Zn92 2.08"}, "bader_charges_e": {"Zn92": 1.35, "Zn94": 1.35, "Zn102": 1.24, "O115": -1.25, "O117": -1.25}, "gap_eV": {"r²SCAN+rVV10": 1.62, "HSE06-D3(BJ)": 2.94}, "band_edges_from_the_vacuum_eV": {"r²SCAN+rVV10": {"highest_filled": -5.34, "lowest_empty": -3.72}, "HSE06-D3(BJ)": {"highest_filled": -6.16, "lowest_empty": -3.23}}, "dipole_e_Å": -0.32, "other_bonds_since_the_reactants": "Zn94–O115 formed"}, {"state": "the leaving gas", "is": "a molecule of H₂O", "lengths_Å": {"H122–O106": 0.96}, "stiff_vibrations_per_cm": [1641, 3812, 3912], "bonded_neighbours_Å": {"O106": "H112 0.96, H122 0.96", "H122": "O106 0.96"}, "bader_charges_e": {"O106": -1.14, "H122": 0.57}, "homo_lumo_gap_eV": {"r²SCAN+rVV10": 7.22, "HSE06-D3(BJ)": 7.97}}]}, "structures": {"about": "Positions in Å of the reacting groups and the atoms that hold them, with the vacuum along +z. The slab is periodic in its plane, so two bonded atoms may be printed a cell apart. The minima and saddles are r²SCAN+rVV10's.", "the path's start": "O80 1.78 6.42 15.00; O82 1.80 3.19 14.97; O83 1.80 9.65 14.97; O84 -3.79 6.41 14.98; O85 -1.04 8.02 14.61; O90 -1.04 4.80 14.61; Zn92 0.68 8.05 15.58; Zn94 0.68 4.79 15.58; Zn102 -1.86 6.41 15.31; O103 -0.30 9.63 16.70; O105 -0.30 3.18 16.70; O106 -0.31 6.40 16.77; H112 -0.63 6.32 17.67; O115 1.43 6.59 20.05; C116 2.56 7.16 20.45; O117 3.37 7.72 19.77; C118 2.73 6.99 21.98; F119 1.61 7.35 22.63; F120 2.98 5.70 22.26; F121 3.74 7.73 22.43; H122 1.37 6.69 19.08", "the path's end": "O80 1.72 6.34 14.97; O82 1.78 3.07 14.97; O83 1.84 9.80 14.88; O84 -3.86 6.41 14.88; O85 -0.92 7.98 14.72; O90 -1.06 4.89 14.59; Zn92 0.87 8.19 15.57; Zn94 0.72 4.69 15.38; Zn102 -1.98 6.46 15.29; O103 -0.28 9.73 16.69; O105 -0.54 3.83 16.85; O106 -1.57 6.20 17.29; H112 -1.20 5.27 17.31; O115 0.62 7.34 18.52; C116 1.78 7.63 18.23; O117 2.25 8.00 17.12; C118 2.85 7.48 19.34; F119 2.35 7.55 20.56; F120 3.46 6.27 19.21; F121 3.82 8.41 19.24; H122 -0.87 6.75 17.68"}, "notes_on_the_results": {"doubts": ["The old group bridged, but at the path's end O117 has no bond to Zn94 and Zn102. "]}, "run_times": ["search for the step's paths with the learned potential PET-MAD and D3(BJ) (122 atoms): 5,415 s on 16 vCPUs (AMD EPYC).", "first guesses at the step's saddles with the learned potential PET-MAD and D3(BJ) (122 atoms): 582 s on 16 vCPUs (AMD EPYC).", "searches for saddles and their ends with a learned potential, and not DFT, 3 runs (122 atoms): 11 to 98 s each on one shared H100.", "turning groups about their bonds, with no energies: 2 s on 4 vCPUs (AMD EPYC).", "relaxations with a learned potential, and not DFT, 2 runs (119 to 122 atoms): 36 to 38 s each on one shared H100.", "checks of the proposed structures with the learned potential PET-MAD and D3(BJ), 2 runs (122 atoms): 21 to 164 s each on 8 vCPUs (AMD EPYC).", "r²SCAN+rVV10 relaxation in our DFT code, with the learned potential PET-MAD choosing the steps, 7 runs (114 to 119 atoms): 32 to 215 s each on 16 vCPUs (AMD EPYC).", "r²SCAN+rVV10 single point in our DFT code, with a search for lower electronic states, 9 runs (114 to 122 atoms): 53 to 155 s each on 16 vCPUs (AMD EPYC, Intel Xeon).", "r²SCAN+rVV10 relaxation of a molecule in our DFT code, with the learned potential PET-MAD choosing the steps, 2 runs (3 to 8 atoms): 19 to 41 s each on 8 vCPUs (AMD EPYC).", "r²SCAN+rVV10 single point of a molecule in our DFT code, with a search for lower electronic states, 2 runs (3 to 8 atoms): 15 to 31 s each on 8 vCPUs (AMD EPYC).", "r²SCAN+rVV10 search for saddles and their ends in our DFT code, with the learned potential PET-MAD choosing the steps (122 atoms): 218 s on 16 vCPUs (AMD EPYC).", "search for the lowest product with the learned potential PET-MAD and D3(BJ) (122 atoms): 452 s on 16 vCPUs (AMD EPYC).", "rev-vdW-DF2 single point in our DFT code, with a search for lower electronic states, 2 runs (114 to 119 atoms): 55 to 59 s each on 16 vCPUs (AMD EPYC).", "RPBE single point in our DFT code, with a search for lower electronic states, 2 runs (114 to 119 atoms): 23 to 42 s each on 16 vCPUs (AMD EPYC).", "HSE06-D3(BJ) single point in our DFT code, with a search for lower electronic states, 2 runs (114 to 119 atoms): 12 to 15 s each on one H200.", "ωB97M-V single point in our DFT code, with a search for lower electronic states (119 atoms): 28 s on one H100.", "rev-vdW-DF2 single point of a molecule in our DFT code, with a search for lower electronic states, 2 runs (3 to 8 atoms): 12 to 19 s each on 8 vCPUs (AMD EPYC).", "RPBE single point of a molecule in our DFT code, with a search for lower electronic states, 2 runs (3 to 8 atoms): 7 to 16 s each on 8 vCPUs (AMD EPYC).", "HSE06-D3(BJ) single point of a molecule in our DFT code, with a search for lower electronic states, 2 runs (3 to 8 atoms): 11 to 36 s each on 8 vCPUs (AMD EPYC).", "ωB97M-V single point of a molecule in our DFT code, with a search for lower electronic states, 2 runs (3 to 8 atoms): 35 to 100 s each on 8 vCPUs (AMD EPYC).", "ωB97M-V single point in our DFT code, with a search for lower electronic states (114 atoms): 25 s on one H200.", "rev-vdW-DF2 single points on 2 structures in our DFT code, with a search for lower electronic states (122 atoms): 84 s on 16 vCPUs (AMD EPYC).", "RPBE single points on 2 structures in our DFT code, with a search for lower electronic states (122 atoms): 57 s on 16 vCPUs (AMD EPYC).", "HSE06-D3(BJ) single points on 2 structures in our DFT code, with a search for lower electronic states (122 atoms): 26 s on one H200.", "ωB97M-V single points on 2 structures in our DFT code, with a search for lower electronic states (122 atoms): 58 s on one H200.", "r²SCAN+rVV10 force constants by finite differences in our DFT code, 3 runs (114 to 122 atoms): 548 to 1,804 s each on 16 vCPUs (AMD EPYC, Intel Xeon).", "r²SCAN+rVV10 force constants by finite differences in our DFT code, 2 runs (3 to 8 atoms): 43 to 84 s each on 8 vCPUs (AMD EPYC)."]}